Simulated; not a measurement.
{"formula": "Hf5ZrFe4", "space_group": "P4/mmm", "property": "electric field gradients and quadrupole couplings", "method": {"name": "r²SCAN", "program": "dft", "known_error": "In our tests on 74 crystals, none a known magnet or with a U, 83 quadrupole couplings lay typically 10% from the measured ones, but small ones can be far off, and in four salts with nearly degenerate d orbitals Fe's Mössbauer splittings were mostly 1.6 to 3 times too large."}, "notes": ["The gradients are for atoms at rest. Vzz is the tensor's principal value of largest size. A coupling is the size of eQVzz/h, for the isotope's tabulated quadrupole moment Q (Stone, IAEA, INDC(NDS)-0833, 2021). A site's number counts its element's sites in the structure's order.", "Spin–orbit coupling is left out, which can move the gradients at and beside Hf. In our tests it moved some heavy elements' by next to nothing, and Bi's in Bi₂Se₃ by over half.", "The gradients are those of the magnetic state, whose order, uneven filling of the orbitals or slight distortion can give a site a gradient or an asymmetry that the structure's symmetry forbids. Where it makes a site's atoms differ, the largest is given. An NQR line leaves out the hyperfine field of that order, which would split it.", "The remaining notes are on the crystal's structure and ground state.", "r²SCAN puts the magnetic metals Cr, Fe and Co too low in energy beside many of their compounds, so one that has been made can seem unstable, most of all where that element is among its competing phases.", "r²SCAN can give a metal moments that are too large, or that the real one lacks, and can choose the wrong order."], "caution": "Some of these results are doubtful; see the notes after them.", "values": {"sites": {"Hf1": {"Vzz_1e21_V_per_m2": 2.1, "asymmetry": 0.0, "Vzz_axis": "along c", "isotope": "177Hf", "quadrupole_coupling_size_MHz": 171, "highest_NQR_line_MHz": 36.6}, "Hf2": {"Vzz_1e21_V_per_m2": 2.94, "asymmetry": 0.0, "Vzz_axis": "along c", "isotope": "177Hf", "quadrupole_coupling_size_MHz": 240, "highest_NQR_line_MHz": 51.4}, "Hf3": {"Vzz_1e21_V_per_m2": 5.85, "asymmetry": 0.0, "Vzz_axis": "along c", "isotope": "177Hf", "quadrupole_coupling_size_MHz": 477, "highest_NQR_line_MHz": 102}, "Zr": {"Vzz_1e21_V_per_m2": 0.91, "asymmetry": 0.0, "isotope": "91Zr", "quadrupole_coupling_size_MHz": 3.88, "highest_NQR_line_MHz": 1.16}, "Fe1": {"Vzz_1e21_V_per_m2": -0.29, "asymmetry": 0.0}, "Fe2": {"Vzz_1e21_V_per_m2": 0.05, "asymmetry": 0.0}}}, "structure": {"cell": {"a": 3.174, "c": 16.811}, "sites": [["Hf", "1a", 0, 0, 0], ["Hf", "2g", 0, 0, 0.1841], ["Hf", "2g", 0, 0, 0.3674], ["Zr", "1d", 0.5, 0.5, 0.5], ["Fe", "2h", 0.5, 0.5, 0.0926], ["Fe", "2h", 0.5, 0.5, 0.2784]], "relaxed_in": "r²SCAN", "starting_structure": "a calculated one from the Alexandria database"}, "ground_state": {"method": "r²SCAN", "program": "dft", "energy_above_hull_meV_per_atom": 78, "magnetic_order": "antiferromagnetic"}, "notes_on_the_results": {"notes": ["At Zr, Fe1 and Fe2, a coarser mesh of k-points may change the gradient by up to a quarter, or by 0.04 × 10²¹ V/m² where it is small."]}, "run_times": {"this_property": ["r²SCAN single point with electric field gradients, 2 runs (20 atoms, spin-polarised): 74 s (242 k-points) and 2.6 min (578 k-points) on 16 vCPUs (AMD EPYC)."]}}